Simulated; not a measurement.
{"formula": "Tb4GaSbS9", "space_group": "Aea2", "property": "relaxed structure and ground state", "method": {"name": "vdW-DF3-opt2", "program": "VASP 6.6.1", "in_general": "The crystal is relaxed with density functional theory in VASP, a plane-wave PAW code, using vdW-DF3-opt2, a nonlocal van der Waals functional, with spin. DFT starts from a learned potential's guess (PET-MAD or PET-OMat) where that lies near the starting structure, and from the starting structure too where the guess goes far. A few collinear magnetic orders are tried wherever a moment survives, and the relaxation keeps the starting symmetry unless such an order lowers it. All this is at 0 K, for perfectly ordered crystals, without zero-point energy, spin–orbit coupling or a Hubbard U. VASP gives the energies, forces and stresses, and our own optimiser moves the atoms and the cell, with the stress corrected for the finite cutoff.", "caveats": ["Holding 4f in the core can leave false steps in formation energy against La and Lu, which keep it in the valence. We haven't measured them in vdW-DF3-opt2. A frozen 4f shell overstates the lanthanides' contraction. In our r²SCAN tests against measured cells, insulators' volumes were typically 2% too large with Pr or Nd and 1 to 2% too small with Dy to Tm, against 0.5% too large with Y, La or Lu.", "Our PAW files hold the 4f electrons of Tb in the core, as those of a trivalent ion, so its 4f moments and levels are left out unless a method treats that shell by name."]}, "notes": ["Tb is calculated as trivalent, with its 4f electrons held in the core, so their moment and levels are left out.", "Holding 4f in the core can leave false steps in formation energy against La and Lu, which keep it in the valence. We haven't measured them in vdW-DF3-opt2. A frozen 4f shell overstates the lanthanides' contraction. In our r²SCAN tests against measured cells, insulators' volumes were typically 2% too large with Pr or Nd and 1 to 2% too small with Dy to Tm, against 0.5% too large with Y, La or Lu."], "structure": {"cell": {"a": 13.477, "b": 13.766, "c": 13.989}, "sites": [["Tb", "8b", 0.1015, 0.1727, 0], ["Tb", "8b", 0.1027, 0.1092, 0.4501], ["Tb", "8b", 0.1837, 0.1662, 0.7183], ["Tb", "8b", 0.1851, 0.3908, 0.491], ["Ga", "8b", 0.0911, 0.3951, 0.2271], ["Sb", "8b", 0.1139, 0.4181, 0.7587], ["S", "4a", 0, 0, 0.0078], ["S", "4a", 0, 0, 0.6309], ["S", "8b", 0.0107, 0.1968, 0.8216], ["S", "8b", 0.0671, 0.2529, 0.5762], ["S", "8b", 0.0818, 0.0959, 0.2513], ["S", "8b", 0.1005, 0.4079, 0.9357], ["S", "8b", 0.1915, 0.3012, 0.1313], ["S", "8b", 0.1969, 0.4899, 0.317], ["S", "8b", 0.2433, 0.2339, 0.3852], ["S", "8b", 0.248, 0.0571, 0.0711]], "relaxed_in": "vdW-DF3-opt2", "starting_structure": "a measured one from the Crystallography Open Database", "before_relaxation": {"space_group": "Aea2", "cell": {"a": 13.53, "b": 13.85, "c": 14.05}, "sites": [["Tb", "8b", 0.1008, 0.1716, 0], ["Tb", "8b", 0.1036, 0.1113, 0.4472], ["Tb", "8b", 0.1824, 0.1658, 0.7167], ["Tb", "8b", 0.1864, 0.3908, 0.4897], ["Ga", "8b", 0.0919, 0.3949, 0.2266], ["Sb", "8b", 0.1129, 0.4203, 0.7594], ["S", "4a", 0, 0, 0.0079], ["S", "4a", 0, 0, 0.6345], ["S", "8b", 0.0088, 0.1957, 0.8211], ["S", "8b", 0.0681, 0.2531, 0.5738], ["S", "8b", 0.0814, 0.0941, 0.2491], ["S", "8b", 0.0994, 0.4105, 0.9327], ["S", "8b", 0.1901, 0.3014, 0.1312], ["S", "8b", 0.1971, 0.4887, 0.3149], ["S", "8b", 0.2458, 0.2342, 0.3837], ["S", "8b", 0.2489, 0.0573, 0.0688]]}}, "values": {"volume_Å3_per_atom": 21.63, "density_g_per_cm3": 5.71, "formation_energy_eV_per_atom": -1.671, "band_gap_eV": 2.1, "least_direct_gap_eV": 2.17, "magnetic_order_without_4f_moments": "none"}, "measured": ["Measured at an unlisted temperature: a = 13.530 Å, b = 13.850 Å and c = 14.050 Å (Chen et al., Journal of the American Chemical Society, 2011; COD 4105842). The relaxed volume is 1.4% smaller. In the measured cell, the relaxed fractional coordinates put every atom within 0.07 Å of its measured place."], "notes_on_the_results": {"notes": ["Relaxed Tb₄GaSbS₉: space group Aea2, 60 atoms in the primitive cell, 21.63 Å³ per atom, 5.71 g/cm³", "Neighbours: Tb1 has 7 S (6 at 2.71 to 2.82 and 1 at 3.36 Å) [1 more S at 3.68 Å]. Tb2 has 9 S (6 at 2.69 to 2.80 and 3 at 3.25 to 3.67 Å). Tb3 has 8 S (6 at 2.70 to 2.80 and 2 at 3.34 to 3.59 Å). Tb4 has 7 S at 2.69 to 3.00 Å [1 more S at 3.75 Å]. Ga has 4 S at 2.29 to 2.32 Å [GaS₄ tetrahedron, angles 106 to 112°]. Sb has 4 S (2 at 2.49, 1 at 2.65 and 1 at 2.85 Å) [SbS₄, all to one side, with angles of 78 to 158°]. S1 has 4 Tb (2 at 2.74 and 2 at 2.92 Å). S2 has 2 Ga at 2.32 Å (109° apart) and 4 Tb (2 at 3.25 and 2 at 3.59 Å). S3 has 1 Ga at 2.29 Å and 3 Tb (1 at 2.78, 1 at 2.80 and 1 at 3.56 Å). S4 and S9 have 4 Tb at 2.69 to 2.80 Å. S5 has 2 Sb at 2.49 and 2.65 Å and 2 Tb at 2.80 and 3.34 Å. S6 has 1 Sb at 2.49 Å and 4 Tb at 2.76 to 3.36 Å. S7 has 1 Ga at 2.30 Å and 3 Tb (1 at 2.79, 1 at 2.82 and 1 at 2.85 Å). S8 has 1 Ga at 2.31 Å, 2 Tb at 2.80 Å and 1 Sb at 2.85 Å. S10 has 4 Tb (1 at 2.69, 1 at 2.71 and 2 at 2.72 Å). The shortest Tb–Sb distance is 3.64 Å, Ga–Ga 3.79 Å, Tb–Ga 3.80 Å, Sb–Sb 3.81 Å and Tb–Tb 3.96 Å.", "Formation energy: −1.671 eV per atom, from hcp Tb (space group P6_3/mmc), α-Ga (space group Cmce), rhombohedral Sb (space group R-3m) and orthorhombic S₈ (space group Fddd).", "Magnetism: no moments survive from a start with parallel spins. Tb's 4f moment is left out, since its 4f electrons are held in the core.", "Band gap (vdW-DF3-opt2): 2.10 eV, indirect, from a point near k = (0.33, 0, 0) to the zone-boundary point k = (0, 0, 1). The least direct gap is 2.17 eV, at a point near k = (0.33, 0, 0). Here k is in the reciprocal axes of the conventional cell."]}, "run_times": {"this_calculation": ["The learned potential PET-OMat, first guess at the structure, which DFT may not use (60 atoms): 9 s on 4 vCPUs (AMD EPYC).", "VASP, vdW-DF3-opt2 single point, 2 runs (60 atoms): 6.6 min (4 k-points, spin-polarised, light settings) and 10 min (3×3×3 k-mesh) on 32 vCPUs.", "The learned potential PET-OMat, finite-difference Hessian to precondition DFT's relaxation (60 atoms): 18 s on 4 vCPUs (Intel Xeon).", "VASP, vdW-DF3-opt2 relaxation (60 atoms, 4 k-points, 4 steps): 16 min on 32 vCPUs (AMD EPYC).", "VASP, vdW-DF3-opt2 single point with band energies (60 atoms, 8 k-points, bands at 73 k-points): 66 min on 32 vCPUs (AMD EPYC).", "Together these used 53 vCPU-hours."]}}